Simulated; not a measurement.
{"formula": "ReSbO2F8", "space_group": "P2_1/c", "property": "electric field gradients and quadrupole couplings", "method": {"name": "r²SCAN+rVV10", "program": "dft", "known_error": "In our tests on 74 crystals, 83 quadrupole couplings of various elements lay typically 10% from the measured ones, and within 25% four times in five, though small ones can be far off."}, "notes": ["The gradients are for atoms at rest. Vzz is the tensor's principal value of largest size. A coupling is the size of eQVzz/h, for the isotope's tabulated quadrupole moment Q (Stone, IAEA, INDC(NDS)-0833, 2021). A site's number counts its element's sites in the structure's order. The gradients are calculated with harder PAW data than usual, which can change the gradients at elements other than Re by about a tenth.", "Spin–orbit coupling is left out, which can move the gradients at and beside Re and Sb. In our tests it moved some heavy elements' by next to nothing, and Bi's in Bi₂Se₃ by over half.", "The remaining notes are on the crystal's structure and ground state.", "The gap of a halide in r²SCAN+rVV10 is typically 25 to 35% too narrow, by our tests.", "With spin–orbit coupling a gap in r²SCAN+rVV10 is usually too narrow, so it needn't be nearer the real one than the gap without."], "caution": "Some of these results are doubtful; see the notes after them.", "structure": {"cell": {"a": 5.381, "b": 9.828, "c": 12.243, "beta": 98.64}, "sites": [["Re", "4e", 0.3441, 0.2387, 0.2227], ["Sb", "2a", 0, 0, 0], ["Sb", "2c", 0, 0, 0.5], ["O", "4e", 0.4121, 0.1731, 0.8395], ["O", "4e", 0.4979, 0.0926, 0.2503], ["F", "4e", 0.0236, 0.1852, 0.2352], ["F", "4e", 0.0804, 0.5805, 0.6396], ["F", "4e", 0.1101, 0.0949, 0.6413], ["F", "4e", 0.2013, 0.1603, 0.0552], ["F", "4e", 0.1912, 0.6516, 0.0509], ["F", "4e", 0.2711, 0.0729, 0.4407], ["F", "4e", 0.2829, 0.5786, 0.4551], ["F", "4e", 0.4472, 0.6784, 0.861]], "relaxed_in": "r²SCAN+rVV10", "starting_structure": "a calculated one from the Materials Project"}, "values": {"sites": {"Re": {"Vzz_1e21_V_per_m2": 24.4, "asymmetry": 0.89, "Vzz_axis": "at 51° to its shortest bond (to O)", "isotope": "187Re", "quadrupole_coupling_size_MHz": 1144, "highest_NQR_line_MHz": 308}, "Sb1": {"Vzz_1e21_V_per_m2": 23.6, "asymmetry": 0.17, "isotope": "121Sb", "quadrupole_coupling_size_MHz": 310, "highest_NQR_line_MHz": 92.6}, "Sb2": {"Vzz_1e21_V_per_m2": 25.4, "asymmetry": 0.08, "isotope": "121Sb", "quadrupole_coupling_size_MHz": 334, "highest_NQR_line_MHz": 100}, "O1": {"Vzz_1e21_V_per_m2": 5.18, "asymmetry": 0.38, "isotope": "17O", "quadrupole_coupling_size_MHz": 3.21, "highest_NQR_line_MHz": 0.937}, "O2": {"Vzz_1e21_V_per_m2": 5.11, "asymmetry": 0.42, "isotope": "17O", "quadrupole_coupling_size_MHz": 3.17, "highest_NQR_line_MHz": 0.92}, "F1": {"Vzz_1e21_V_per_m2": 12.7, "asymmetry": 0.06}, "F2": {"Vzz_1e21_V_per_m2": 16.7, "asymmetry": 0.13}, "F3": {"Vzz_1e21_V_per_m2": 15.7, "asymmetry": 0.23}, "F4": {"Vzz_1e21_V_per_m2": 14.7, "asymmetry": 0.31}, "F5": {"Vzz_1e21_V_per_m2": 17.2, "asymmetry": 0.09}, "F6": {"Vzz_1e21_V_per_m2": 16.9, "asymmetry": 0.09}, "F7": {"Vzz_1e21_V_per_m2": 17.6, "asymmetry": 0.07}, "F8": {"Vzz_1e21_V_per_m2": 12.5, "asymmetry": 0.11}}}, "ground_state": {"method": "r²SCAN+rVV10", "program": "dft", "energy_above_hull_meV_per_atom": 0, "magnetic_order": "none"}, "notes_on_the_results": {"notes": ["By Löwdin's projections, Re's d orbitals hold 4.40 electrons, and dxy + dx²−y² − (dxz + dyz)/2 − dz² is −0.02, with z along the axis of Vzz. These counts move charge from anions to cations, so they compare only between sites with like neighbours, and to about 0.03 electron. A positive imbalance makes Vzz more positive, but uneven p orbitals, which aren't counted, often outweigh it.", "Where the asymmetry is near 1, Vzz's sign and axis say little.", "The remaining notes are on the crystal's structure and ground state.", "The ground state's band edges weren't searched for again with spin–orbit coupling, so its gap with that may be too wide."]}, "run_times": {"this_property": ["r²SCAN+rVV10 single point with electric field gradients (48 atoms, 72 k-points, 800 eV cutoff): 88 s on 16 vCPUs (AMD EPYC).", "r²SCAN+rVV10 single point (48 atoms, 72 k-points): 52 s on 16 vCPUs (AMD EPYC).", "Together these used 37 vCPU-minutes."]}}